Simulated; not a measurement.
{"formula": "RbMnTe2", "space_group": "I-4m2", "property": "plasma frequency and Fermi velocity", "method": {"name": "r²SCAN+rVV10", "program": "The DFT code and BoltzTraP2 26.3.1", "known_error": "In our tests on 28 metals, its plasma frequencies missed the measured ones by 13% in the median and were mostly too high, most of all in the magnets Fe and FeSn, at 1.7 and 2.6 times the measured."}, "notes": ["BoltzTraP2 interpolated the bands from 161 irreducible k-points. The sums over the Fermi surface are at 300 K, without spin–orbit coupling. The plasma frequency is Drude's, unscreened. All electrons are taken to have one mean free path λ, which isn't calculated. Correlations that make electrons heavier are left out.", "These are the figures of the magnetic order that is given, and can change much with that order.", "The remaining notes are on the crystal's structure and ground state.", "A real form can lie above another if it is made at high pressure or temperature. DFT can also misrank two forms, as r²SCAN puts rutile above anatase, and hcp Co above bcc.", "r²SCAN+rVV10 can give a metal moments that are too large, or that the real one lacks, and can choose the wrong order."], "caution": "The crystal's structure or ground state is in some doubt; see the notes after the results.", "structure": {"cell": {"a": 4.304, "c": 14.893}, "sites": [["Rb", "2a", 0, 0, 0], ["Mn", "2c", 0, 0.5, 0.25], ["Te", "4e", 0, 0, 0.3542]], "relaxed_in": "r²SCAN+rVV10", "starting_structure": "a calculated one from the Materials Project"}, "values": {"plasma_frequency_eV": 2.26, "rms_fermi_velocity_1e5_m_per_s": 4.18, "resistivity_times_mean_free_path_1e-16_ohm_m2": 42.4, "lowest_plasma_frequency_eV": 1.59, "highest_plasma_frequency_eV": 2.53, "resistivity_times_mean_free_path_along_best_axis_1e-16_ohm_m2": 34.0, "resistivity_times_mean_free_path_along_worst_axis_1e-16_ohm_m2": 83.9, "spin_polarisation_of_current_percent": 100}, "ground_state": {"method": "r²SCAN+rVV10", "program": "dft", "energy_above_hull_meV_per_atom": 138, "magnetic_order": "ferromagnetic"}, "notes_on_the_results": {"notes": ["The plasma frequency is 2.53 eV in the ab plane and 1.59 along c, with a root mean square of 2.26.", "The resistivity times λ is 34.0 × 10⁻¹⁶ Ω m² in the ab plane and 83.9 along c, with a harmonic mean of 42.4.", "The mean plasma frequency is 2.26 eV for the majority spin and 0.00 eV for the minority spin, which add in squares. In these sums the two spins have 0.39 and 0.00 states per eV and atom. With one relaxation time, the current's spin polarisation is 100%, in favour of the majority spin.", "The remaining notes are on the crystal's structure and ground state.", "Another structure of this formula, one from Alexandria in space group Pnma, lies 82 meV per atom below the crystal.", "The Mn ions lie on a symmetry axis and, by a rough count from the net moment, may have their d level partly filled, and no run started from a Jahn–Teller distortion that alternates from ion to ion. So r²SCAN+rVV10 could have missed a gap that needs such a distortion, or an order of the orbitals or charges."]}, "run_times": {"this_property": ["r²SCAN+rVV10 single point with band energies, 3 runs (4 atoms, 2,048 k-points, spin-polarised): from 17 s (bands at 60 k-points) to 40 s (bands at 320 k-points) on 16 vCPUs (AMD EPYC), summing to 88 s.", "BoltzTraP2, band interpolation and Boltzmann transport, 2 runs (4 atoms, 5 bands): 5 s (60 irreducible k-points) and 6 s (161 irreducible k-points) on 4 vCPUs (AMD EPYC).", "Together these used 24 vCPU-minutes."]}}